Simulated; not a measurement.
{"formula": "Y2Mg", "space_group": "P4/mmm", "property": "plasma frequency and Fermi velocity", "method": {"name": "r²SCAN", "program": "The DFT code and BoltzTraP2 26.3.1", "known_error": "In our tests on 28 metals, its plasma frequencies missed the measured ones by 13% in the median and were mostly too high, most of all in the magnets Fe and FeSn, at 1.7 and 2.6 times the measured."}, "notes": ["BoltzTraP2 interpolated the bands from 300 irreducible k-points. The sums over the Fermi surface are at 300 K, without spin–orbit coupling. The plasma frequency is Drude's, unscreened. All electrons are taken to have one mean free path λ, which isn't calculated. Correlations that make electrons heavier are left out.", "These are the figures of the magnetic order that is given, and can change much with that order.", "The remaining notes are on the crystal's structure and ground state.", "r²SCAN can give a metal moments that are too large, or that the real one lacks, and can choose the wrong order."], "caution": "The crystal's structure or ground state is in some doubt; see the notes after the results.", "structure": {"cell": {"a": 3.785, "c": 12.462}, "sites": [["Y", "1a", 0, 0, 0], ["Y", "1d", 0.5, 0.5, 0.5], ["Y", "2g", 0, 0, 0.3116], ["Mg", "2h", 0.5, 0.5, 0.1548]], "relaxed_in": "r²SCAN", "starting_structure": "a calculated one from the Alexandria database"}, "values": {"plasma_frequency_eV": 2.61, "rms_fermi_velocity_1e5_m_per_s": 2.7, "resistivity_times_mean_free_path_1e-16_ohm_m2": 20.9, "lowest_plasma_frequency_eV": 1.12, "highest_plasma_frequency_eV": 3.1, "resistivity_times_mean_free_path_along_best_axis_1e-16_ohm_m2": 15.2, "resistivity_times_mean_free_path_along_worst_axis_1e-16_ohm_m2": 85.3, "spin_polarisation_of_current_percent": -1}, "ground_state": {"method": "r²SCAN", "program": "dft", "energy_above_hull_meV_per_atom": 17, "magnetic_order": "ferrimagnetic", "kind_of_order_is_decided_in_this_method": false}, "notes_on_the_results": {"notes": ["The plasma frequency is 3.10 eV in the ab plane and 1.12 along c, with a root mean square of 2.61.", "The resistivity times λ is 15.2 × 10⁻¹⁶ Ω m² in the ab plane and 85.3 along c, with a harmonic mean of 20.9.", "The mean plasma frequency is 1.83 eV for the majority spin and 1.86 eV for the minority spin, which add in squares. In these sums the two spins have 0.52 and 0.54 states per eV and atom, with root-mean-square velocities of 2.71 and 2.69 × 10⁵ m/s. With one relaxation time, the current's spin polarisation is 1%, in favour of the minority spin.", "The remaining notes are on the crystal's structure and ground state.", "Another structure of this formula, one from the Materials Project in space group Cmcm, lies 8 meV per atom below the crystal.", "The magnetic order is undecided, since most of the net moment is that of Y spins, alone or in chains or layers, on which the other spins' couplings largely cancel, and no order was obtained that differs only in that these alternate.", "In its magnetic order, a distortion shifts atoms by up to 0.02 Å, which is averaged out in the structure that is given."]}, "run_times": {"this_property": ["r²SCAN single point with band energies, 5 runs (6 atoms, 800 k-points, spin-polarised): from 35 s (bands at 56 k-points) to 86 s (bands at 300 k-points) on 16 vCPUs, summing to 4.5 min.", "BoltzTraP2, band interpolation and Boltzmann transport, 3 runs (6 atoms, 12 bands): from 5 s (126 irreducible k-points) to 6 s (56 irreducible k-points) on 4 vCPUs (Intel Xeon), summing to 16 s.", "Together these used 73 vCPU-minutes."]}}